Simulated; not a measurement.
{"formula": "SrMgSbBr", "space_group": "R-3m", "property": "refractive index and optical absorption", "method": {"name": "r²SCAN+rVV10 by independent particles, moved to HSE06's gap, without excitons, local fields, phonons or spin–orbit coupling", "program": "dft", "known_error": "In our tests on 54 crystals with direct gaps over 1.2 eV, it missed the refractive index measured below the gap by 3% on average, while Abbe numbers were about a quarter too high, and absorption near the edge was often only half the measured."}, "notes": ["Local fields would lower the index and the absorption most for light polarised perpendicular to its layers. In our tests on four layered semiconductors, that index less the one within the layers was 0.2 to 0.6 too high, so a large birefringence may be half the real one, and a small one many times too small or of the wrong sign. If p, d or f levels of Sb form a band edge, spin–orbit coupling mixes them, which can brighten a weak or forbidden transition, though not one that parity forbids, and can shrink the spread between polarisations.", "The onsets share the error of HSE06's gap. In our tests on 150 semiconductors to which it gave 1 to 4 eV, HSE06 missed the measured gap by 0.3 eV on average, and was up to about 1 eV too narrow in ionic ones.", "The remaining notes are on the crystal's structure and ground state.", "The gap in r²SCAN+rVV10 is typically 20 to 30% too narrow, by our tests.", "With spin–orbit coupling a gap in r²SCAN+rVV10 is usually too narrow, so it needn't be nearer the real one than the gap without."], "caution": "Some of these results are doubtful; see the notes after them.", "values": {"refractive_index_at_long_wavelengths": 2.49, "electronic_permittivity": 6.2, "refractive_index_at_589_nm": 2.78, "refractive_index_at_589_nm_by_polarisation": {"across c": 2.82, "along c": 2.68}, "birefringence_at_long_wavelengths": 0.065, "birefringence_at_589_nm": 0.141, "abbe_number": null, "onset_of_direct_absorption_at_1_per_μm_eV": 2.84, "onset_above_band_gap_eV": 0.78, "onset_of_direct_absorption_at_10_per_μm_eV": 3.21, "direct_absorption_at_589_nm_per_μm": 0, "efficiency_of_an_ideal_solar_cell_0.5_μm_thick_by_direct_absorption_percent": 5.0}, "structure": {"cell": {"a": 4.716, "c": 39.53}, "sites": [["Sr", "6c", 0, 0, 0.0995], ["Mg", "6c", 0, 0, 0.3081], ["Sb", "6c", 0, 0, 0.3813], ["Br", "6c", 0, 0, 0.1987]], "relaxed_in": "r²SCAN+rVV10", "starting_structure": "a calculated one from the Alexandria database"}, "ground_state": {"method": "r²SCAN+rVV10", "program": "dft", "energy_above_hull_meV_per_atom": 23, "magnetic_order": "none"}, "notes_on_the_results": {"notes": ["Every transition is moved up by 0.13 eV, which makes the least direct gap 2.51 eV, as in HSE06. The band gap in HSE06 is 2.06 eV, and without phonons nothing is absorbed between the two.", "The transition across r²SCAN+rVV10's least direct gap, at Γ, is forbidden or nearly so: its Kane energy 2|p|²/m is under 0.01 eV. The first transition at that point whose mean Kane energy is 1 eV or more lies 0.27 eV higher.", "Direct absorption that is under 1 per μm, but can still matter in a thick piece, begins at the least direct gap of 2.51 eV.", "Some polarisation reaches 1 per μm at 2.80 eV, and at 3.21 eV all of them do, a spread of 0.40 eV. By axis, it is first reached at 2.80 eV across c and 3.21 eV along c.", "Up to 10 eV, the mean ε₂, smoothed by 0.1 eV, has peaks of 13 at 3.5 eV, 14 at 4.9 eV and 3.0 at 8.0 eV.", "The mean index rises by 0.2962 from 656 to 486 nm, for an Abbe number of 6.0, which doesn't count, since the crystal absorbs at or near those wavelengths.", "Sunlight (AM1.5G) offers 13.3 mA/cm² above the band gap of 2.06 eV, of which a film 500 nm thick on a mirror, with no reflection at its front, absorbs 3.1 by direct transitions. With only the radiative loss of a perfect absorber with that gap, a film's efficiency would be 5.0%. With so indirect a gap a real film also absorbs with a phonon's help, as silicon does, and could be far more efficient.", "Spin–orbit coupling, which is left out, narrows the least direct gap by 0.21 eV, and may move the onsets by as much."]}, "run_times": {"this_property": ["HSE06 single point with band energies (8 atoms, 49 k-points, bands at 4 k-points): 23 s on 16 vCPUs (Intel Xeon).", "r²SCAN+rVV10 single point with independent-particle optics (8 atoms, 100 k-points, 97 bands, k·p interpolation between the k-points): 74 s on 4 vCPUs (Intel Xeon).", "r²SCAN+rVV10 single point with independent-particle optics (8 atoms, 100 k-points, 1 k-point for the optics, 26 empty bands): 36 s on 4 vCPUs (Intel Xeon).", "Together these used 13 vCPU-minutes."]}}